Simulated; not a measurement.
{"material": "amorphous SiO₂/largely crystalline HfO₂ with an oxide layer of 50% Yb and 50% Zr, at 3.6×10¹⁴ cations/cm²", "family": "thinner and thicker dipole layers between amorphous silica and largely crystalline hafnia", "design": {"dopant": "Zr", "codopant": "Yb", "share": 50, "cations": 4}, "added_cations_1e14_per_cm2": {"Yb": 1.81, "Zr": 1.81}, "method": "Learned potentials made this structure. NEP89 quenched the two films, and PET-MAD relaxed them, and then, with every mass set to 25 u, melted the middle of the stack at 5000 K, held it at 3200 K for 4.5 ps, cooled it to 1400 K in 9 ps and then to 100 K, and relaxed it. r²SCAN in VASP at 420 eV (PAW, Γ point, dipole correction) then relaxed it for up to 12 steps, towards 0.12 eV/Å. Atoms tagged 0 stayed where the potentials put them, and those tagged 2 moved as one body. A threshold shift is the vacuum step of a blank, which is the same stack with a layer of HfO₂, less this stack's. The learned potential is poor for open 4f shells, so it melted Lu in place of Yb, and only the DFT relaxation tells the two apart. There Yb is trivalent, with its 4f electrons held in the core, so their levels are left out of the gap. Our DFT code has no PAW file of Eu, Gd or Yb with 4f in the core, so VASP calculated these cells. The undoped ones are our DFT code's. The blank's layer has as many cations as this one. What HSE06 adds to the blank is taken from a blank with eight. No cell was tested for whether bonds still join the silica to the hafnia.", "check_against_measurements": "At this dose the method failed its check. With La, Al and Y, mean shifts from the blank were 0.165 V off, where predicting no shift gives 0.166, though the three came out in the measured order. From the stack with no layer, which wasn't the check's zero, they were 0.05 V off. The measured values were interpolated or scaled from other doses, and the other elements and quantities are unchecked at this one. No measured shift was compared for Yb. No measured shift was compared for Zr.", "limits": "There is no silicon channel, gate metal or fixed charge, and the layer was put at the interface by hand. The potentials have no explicit long-range electrostatics. PET-MAD's energies favour large dipoles more than r²SCAN's do, so it probably exaggerates differences between layers. The slab's free faces can set its gap. The melt's height is fixed by an assumed volume for each oxide, which the added thickness mostly repeats.", "note": "This is one small glass. Its step scatters from glass to glass by 0.6 to 1.2 V, depending on the layer, so only the mean of many is a prediction. A state's shares are of its weight inside VASP's PAW spheres, and another division would give other shares.", "zero_of_the_shifts": "The blank only adds HfO₂ to HfO₂, which should shift nothing, yet its vacuum step lies 0.21 ± 0.05 V from that of the stack with no layer, for an unknown cause. So the zero of these shifts is unsure by about that much, and those from the blank were mostly more negative than the measured ones. This layer's mean shift is negative from the blank and positive from the stack with no layer, so the calculation doesn't show which way it moves a threshold.", "threshold_shift_of_all_cells_V": {"mean": -0.121, "standard_error": 0.069, "cells": 128, "mean_from_the_stack_with_no_layer": 0.092}, "r2SCAN": {"vacuum_step_hafnia_less_silica_eV": -1.591, "slab_gap_eV": 4.319, "highest_filled_state_shares": {"O": 0.93, "Si": 0.01, "Hf": 0.04, "Yb": 0.02, "Zr": 0.0}, "lowest_empty_state_shares": {"O": 0.15, "Si": 0.0, "Hf": 0.85, "Yb": 0.0, "Zr": 0.0}, "threshold_shift_V": -0.294, "largest_force_left_eV_per_angstrom": 0.1, "dopants": {"Yb": {"effective_coordination_number": 4.89, "oxygen_bond_angstrom": 2.207, "share_of_its_oxygens_on_Si": 0.5, "share_of_its_oxygens_on_Hf": 0.6}, "Zr": {"effective_coordination_number": 6.05, "oxygen_bond_angstrom": 2.126, "share_of_its_oxygens_on_Si": 0.17, "share_of_its_oxygens_on_Hf": 0.83}}, "Si_O_Si_bridges": 42, "oxygens_on_one_Si": 13, "O_O_bonds": 0}, "structure_from_the_learned_potentials": {"cell_angstrom": [10.5, 10.5, 29.0], "elements": "O O Si O Si Si Si O O O O Si O O O O O O O Si O Si O Si O Si Si O O Si O Si O O O O O Si O O Si O Si Si O O Si O O O O Si Si O O O Si O Si O O O O O O O O Si O Si Si O Hf O O Hf O Hf O O Hf O Hf O O O O O Hf Hf O O Hf O O O O Hf O O Hf O O O O O O O Hf Hf O O O O Hf O Hf O Hf Hf O O Hf Hf Hf O O Hf O O Hf O Hf O O O O Hf O Hf O O O O O O O O Yb Yb O Zr Zr O O", "tags": "01110001101101101001010101101101101111000100010111111011000110001001110122111111122221211221121121211211112212212122222112221121222221112211212111111111111", "positions_angstrom": [[1.367, 3.552, 9.512], [0.919, 4.648, 11.986], [6.81, 4.932, 10.078], [4.644, 3.771, 12.743], [2.68, 0.043, 7.717], [1.785, 3.06, 8.016], [7.221, 2.867, 6.401], [4.998, 9.109, 13.637], [8.807, 8.532, 11.183], [1.906, 1.447, 7.949], [6.348, 9.523, 11.708], [3.827, 8.06, 12.835], [5.672, 4.278, 9.104], [2.539, 9.315, 17.485], [4.169, 6.467, 12.918], [3.459, 10.0, 9.063], [9.62, 2.811, 15.502], [0.466, 3.497, 7.09], [2.461, 7.602, 9.042], [0.603, 2.107, 15.162], [6.526, 1.433, 5.999], [2.17, 5.666, 18.519], [8.234, 2.994, 7.753], [7.742, 9.716, 10.953], [9.153, 5.465, 7.023], [4.502, 5.203, 11.931], [8.204, 1.134, 12.932], [6.089, 9.77, 7.233], [8.344, 0.629, 11.406], [5.578, 10.431, 12.788], [8.081, 5.749, 9.341], [10.432, 8.642, 11.231], [2.524, 2.619, 11.914], [5.876, 3.805, 6.613], [0.773, 1.252, 13.774], [0.364, 7.171, 11.779], [5.827, 5.747, 11.124], [2.003, 3.899, 11.029], [10.291, 7.312, 8.336], [7.688, 7.738, 7.811], [4.943, 3.433, 7.924], [8.988, 0.124, 13.91], [8.811, 6.591, 8.144], [9.366, 3.856, 6.87], [3.839, 0.305, 6.569], [3.754, 8.434, 11.234], [5.399, 0.698, 6.966], [3.273, 4.928, 10.876], [8.994, 5.332, 12.493], [7.165, 4.06, 13.931], [2.621, 8.488, 13.761], [0.029, 5.824, 12.649], [8.067, 4.008, 12.594], [5.242, 8.067, 9.023], [7.434, 3.832, 11.1], [1.185, 0.902, 16.098], [3.756, 8.474, 9.595], [8.5, 3.417, 5.481], [6.584, 8.789, 8.401], [4.467, 0.965, 12.239], [10.027, 4.296, 17.95], [1.533, 9.385, 7.42], [3.312, 3.668, 7.714], [7.314, 9.8, 9.45], [6.672, 0.928, 13.506], [0.505, 9.265, 9.813], [5.182, 1.82, 8.156], [0.057, 10.288, 13.719], [8.848, 2.596, 12.861], [3.809, 2.34, 12.929], [1.046, 8.33, 8.599], [0.41, 9.762, 12.257], [8.432, 9.77, 21.985], [4.934, 0.705, 23.512], [6.477, 6.604, 18.366], [10.156, 8.206, 19.262], [1.48, 3.452, 15.261], [5.064, 5.409, 17.401], [8.364, 9.627, 19.789], [6.94, 9.307, 17.605], [7.531, 3.522, 15.805], [10.179, 5.638, 21.703], [1.427, 4.518, 21.989], [3.182, 0.382, 21.7], [3.18, 5.629, 21.694], [10.025, 9.651, 17.809], [10.182, 0.387, 21.692], [3.632, 6.575, 18.599], [0.191, 4.762, 16.001], [6.681, 7.105, 23.085], [1.429, 0.704, 23.513], [7.157, 1.628, 16.709], [8.348, 0.399, 18.013], [1.427, 3.146, 23.463], [5.177, 1.975, 18.668], [8.203, 1.782, 19.497], [4.926, 3.147, 23.467], [8.432, 5.661, 18.274], [3.179, 3.103, 21.507], [8.585, 5.284, 16.089], [6.624, 3.072, 19.445], [8.428, 5.957, 23.519], [1.38, 7.038, 19.289], [1.702, 4.515, 19.697], [1.493, 5.797, 17.037], [8.527, 7.077, 19.765], [10.18, 8.36, 21.506], [6.68, 8.358, 21.502], [6.784, 8.289, 19.403], [10.181, 7.108, 23.091], [4.931, 5.956, 23.508], [3.05, 1.625, 17.626], [10.182, 3.111, 21.505], [10.024, 1.588, 17.901], [3.181, 7.102, 23.082], [3.181, 8.355, 21.498], [10.182, 1.854, 23.087], [6.682, 0.386, 21.695], [6.682, 1.852, 23.09], [10.07, 2.93, 19.381], [4.773, 10.293, 15.994], [8.432, 0.704, 23.513], [1.43, 9.769, 21.984], [3.181, 1.852, 23.091], [3.276, 2.937, 19.267], [4.91, 9.123, 19.751], [8.43, 8.399, 23.458], [3.043, 8.42, 19.243], [4.93, 8.397, 23.456], [8.433, 3.146, 23.46], [4.93, 4.514, 21.988], [6.682, 5.633, 21.697], [8.431, 4.521, 21.99], [1.381, 9.591, 19.824], [0.412, 9.233, 14.88], [8.436, 4.318, 19.91], [1.433, 8.398, 23.457], [4.932, 9.768, 21.984], [4.958, 4.234, 19.89], [5.997, 8.632, 15.876], [1.433, 5.956, 23.514], [7.677, 8.285, 15.049], [6.676, 3.107, 21.509], [3.315, 4.352, 17.847], [5.4, 3.701, 16.066], [0.147, 6.079, 14.292], [5.069, 6.915, 16.124], [9.666, 7.124, 17.535], [9.57, 7.712, 15.506], [2.655, 9.892, 15.337], [1.422, 1.944, 19.576], [1.281, 0.482, 18.104], [4.758, 1.782, 16.491], [6.946, 4.246, 17.797], [3.716, 1.844, 14.499]]}, "structure_after_r2SCAN": {"cell_angstrom": [10.5, 10.5, 29.0], "elements": "O O Si O Si Si Si O O O O Si O O O O O O O Si O Si O Si O Si Si O O Si O Si O O O O O Si O O Si O Si Si O O Si O O O O Si Si O O O Si O Si O O O O O O O O Si O Si Si O Hf O O Hf O Hf O O Hf O Hf O O O O O Hf Hf O O Hf O O O O Hf O O Hf O O O O O O O Hf Hf O O O O Hf O Hf O Hf Hf O O Hf Hf Hf O O Hf O O Hf O Hf O O O O Hf O Hf O O O O O O O O Yb Yb O Zr Zr O O", "tags": "01110001101101101001010101101101101111000100010111111011000110001001110122111111122221211221121121211211112212212122222112221121222221112211212111111111111", "positions_angstrom": [[1.367, 3.552, 9.512], [0.938, 4.754, 11.92], [6.782, 4.994, 10.046], [4.696, 3.918, 12.657], [2.68, 0.043, 7.717], [1.785, 3.06, 8.016], [7.221, 2.867, 6.401], [4.968, 9.34, 13.644], [8.83, 8.692, 11.283], [1.906, 1.447, 7.949], [6.357, 9.633, 11.723], [3.835, 8.195, 12.844], [5.672, 4.278, 9.104], [2.68, 9.904, 17.307], [4.21, 6.607, 12.909], [3.459, 10.0, 9.063], [9.74, 3.3, 15.326], [0.466, 3.497, 7.09], [2.461, 7.602, 9.042], [0.7, 2.552, 14.934], [6.526, 1.433, 5.999], [2.26, 6.293, 18.272], [8.234, 2.994, 7.753], [7.743, 9.834, 10.956], [9.153, 5.465, 7.023], [4.512, 5.361, 11.886], [8.186, 1.328, 12.879], [6.089, 9.77, 7.233], [8.306, 0.787, 11.358], [5.583, 10.601, 12.741], [8.081, 5.749, 9.341], [10.454, 8.788, 11.249], [2.572, 2.746, 11.836], [5.876, 3.805, 6.613], [0.748, 1.628, 13.574], [0.441, 7.303, 11.642], [5.826, 5.879, 11.047], [2.026, 4.014, 10.973], [10.291, 7.312, 8.336], [7.688, 7.738, 7.811], [4.943, 3.433, 7.924], [9.034, 0.378, 13.859], [8.811, 6.591, 8.144], [9.366, 3.856, 6.87], [3.839, 0.305, 6.569], [3.767, 8.516, 11.23], [5.399, 0.698, 6.966], [3.271, 5.079, 10.837], [9.039, 5.496, 12.292], [7.195, 4.455, 13.818], [2.638, 8.666, 13.754], [0.068, 5.978, 12.496], [8.08, 4.213, 12.501], [5.242, 8.067, 9.023], [7.39, 3.902, 11.071], [1.336, 1.391, 15.887], [3.756, 8.474, 9.595], [8.5, 3.417, 5.481], [6.584, 8.789, 8.401], [4.501, 1.125, 12.135], [10.125, 4.892, 17.741], [1.533, 9.385, 7.42], [3.312, 3.668, 7.714], [7.314, 9.8, 9.45], [6.669, 1.098, 13.462], [0.505, 9.265, 9.813], [5.182, 1.82, 8.156], [0.117, 10.626, 13.64], [8.802, 2.798, 12.846], [3.859, 2.502, 12.827], [1.046, 8.33, 8.599], [0.441, 9.946, 12.229], [8.556, 10.463, 21.727], [5.058, 1.398, 23.254], [6.6, 7.265, 18.036], [10.274, 8.828, 19.037], [1.592, 3.896, 14.972], [5.148, 5.934, 17.217], [8.469, 10.278, 19.579], [7.148, 9.896, 17.393], [7.646, 4.045, 15.676], [10.304, 6.331, 21.446], [1.552, 5.212, 21.731], [3.306, 1.075, 21.443], [3.305, 6.322, 21.436], [10.176, 10.285, 17.657], [10.306, 1.08, 21.435], [3.73, 7.184, 18.356], [0.344, 5.192, 15.793], [6.806, 7.798, 22.828], [1.554, 1.397, 23.256], [7.283, 2.185, 16.556], [8.508, 0.987, 17.833], [1.552, 3.839, 23.205], [5.288, 2.567, 18.548], [8.333, 2.428, 19.269], [5.051, 3.84, 23.209], [8.545, 6.29, 18.043], [3.304, 3.796, 21.249], [8.747, 5.823, 15.875], [6.751, 3.697, 19.219], [8.553, 6.65, 23.262], [1.48, 7.679, 19.027], [1.809, 5.175, 19.483], [1.553, 6.365, 16.792], [8.627, 7.71, 19.535], [10.305, 9.054, 21.248], [6.805, 9.052, 21.244], [6.917, 8.909, 19.16], [10.306, 7.801, 22.833], [5.055, 6.649, 23.25], [3.192, 2.212, 17.462], [10.306, 3.804, 21.248], [10.169, 2.205, 17.7], [3.306, 7.795, 22.824], [3.305, 9.048, 21.24], [10.307, 2.547, 22.829], [6.807, 1.079, 21.437], [6.806, 2.545, 22.833], [10.183, 3.551, 19.164], [4.946, 10.713, 15.912], [8.557, 1.397, 23.255], [1.555, 10.462, 21.726], [3.306, 2.545, 22.833], [3.381, 3.57, 19.051], [5.044, 9.73, 19.489], [8.555, 9.092, 23.201], [3.174, 9.022, 19.033], [5.055, 9.09, 23.198], [8.557, 3.839, 23.203], [5.055, 5.207, 21.73], [6.806, 6.327, 21.439], [8.556, 5.214, 21.733], [1.534, 10.227, 19.608], [0.537, 9.642, 14.835], [8.539, 4.973, 19.675], [1.558, 9.091, 23.199], [5.057, 10.461, 21.727], [5.096, 4.915, 19.607], [6.108, 9.031, 15.781], [1.558, 6.65, 23.257], [7.714, 8.624, 14.873], [6.8, 3.8, 21.252], [3.371, 4.951, 17.62], [5.489, 4.153, 15.945], [0.198, 6.376, 14.088], [5.084, 7.351, 15.885], [9.74, 7.766, 17.328], [9.628, 8.063, 15.261], [2.801, 10.295, 15.161], [1.544, 2.608, 19.356], [1.419, 1.097, 17.904], [4.912, 2.22, 16.366], [7.068, 4.862, 17.577], [3.748, 2.032, 14.393]]}, "run_times": ["melt and quench of 2 cells with the learned potential PET-MAD, 64 runs (155 atoms): 2,494 to 3,785 s each on 4 vCPUs (AMD EPYC, Intel Xeon).", "r²SCAN relaxation in VASP, 128 runs (155 atoms): 905 to 5,719 s each on 16 vCPUs (AMD EPYC, Intel Xeon).", "HSE06 single point in VASP, 4 runs (155 atoms): 1,157 to 1,692 s each on 16 vCPUs (AMD EPYC, Intel Xeon)."]}